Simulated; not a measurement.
{"formula": "RhSbS", "space_group": "P2_13", "property": "Seebeck coefficient against doping and temperature", "of": {"carriers": "electrons"}, "method": {"name": "Boltzmann equation at a constant relaxation time, on HSE06's bands with spin–orbit coupling, as our own script fitted them to its levels and r²SCAN's", "program": "Our DFT code and BoltzTraP2 26.3.1"}, "notes": ["BoltzTraP2 interpolated the bands from 252 k-points that symmetry leaves distinct, and misses further points near the edges by about 2 meV.", "Each mass is that of one parabolic band with as many electrons and the same conductivity or Seebeck coefficient.", "While one sign of carrier conducts, the coefficient depends on how the relaxation time changes with energy, and not on its length. The second set of values has scattering in proportion to the density of states, which in doped crystals missed measurements by more, nearly always falling short, and sometimes had the wrong sign.", "Doping only moves the Fermi level in the static crystal's bands, which is crude at 10²¹ per cm³. Phonon drag and polarons are left out, and whether the crystal can be so doped or so heated isn't calculated."], "caution": "Some of these results are doubtful; see the notes after them.", "structure": {"cell": {"a": 6.07}, "sites": [["Rh", "4a", 0.261, 0.261, 0.261], ["Sb", "4a", 0.6296, 0.6296, 0.6296], ["S", "4a", 0.8674, 0.8674, 0.8674]], "relaxed_in": "r²SCAN", "starting_structure": "a calculated one from the Materials Project"}, "values": {"net_doping_per_cm3": [1e+18, 1e+19, 1e+20, 1e+21], "seebeck_coefficient_microvolt_per_K": {"300 K": [-677, -479, -283, -111], "600 K": [-765, -566, -369, -180], "900 K": [-791, -610, -412, -216]}, "seebeck_coefficient_with_scattering_by_density_of_states_microvolt_per_K": {"300 K": [-653, -455, -263, -83], "600 K": [-729, -531, -333, -142], "900 K": [-720, -570, -373, -179]}, "conductivity_over_relaxation_time_1e18_per_ohm_m_s": {"300 K": [0.014, 0.14, 1.4, 15], "600 K": [0.015, 0.15, 1.5, 17], "900 K": [0.017, 0.16, 1.6, 17]}, "undoped_seebeck_coefficient_microvolt_per_K": {"900 K": 469}, "undoped_seebeck_coefficient_with_scattering_by_density_of_states_microvolt_per_K": {"900 K": 698}, "undoped_conductivity_over_relaxation_time_1e18_per_ohm_m_s": {"900 K": 0.0035}, "undoped_carriers_of_each_sign_per_cm3": {"900 K": 5.2e+16}, "fermi_level_above_the_conduction_band_bottom_eV": {"300 K": [-0.14, -0.08, -0.02, 0.08], "600 K": [-0.33, -0.21, -0.09, 0.07], "900 K": [-0.54, -0.36, -0.18, 0.03]}, "conductivity_mass_in_electron_masses": {"300 K": [2.1, 2.1, 2.1, 1.9], "600 K": [1.9, 1.9, 1.8, 1.7], "900 K": [1.7, 1.7, 1.7, 1.6]}, "seebeck_mass_in_electron_masses": {"300 K": [4.1, 4.1, 4.1, 4.1], "600 K": [4.1, 4.1, 4.1, 4.0], "900 K": [3.8, 3.8, 3.8, 3.7]}, "highest_power_factor_over_relaxation_time_1e10_W_per_m_K2_s": {"300 K": 19, "600 K": 54, "900 K": 80}, "doping_at_that_power_factor_per_cm3": {"300 K": 1e+21, "600 K": 1e+21, "900 K": 1e+21}, "seebeck_coefficient_at_that_power_factor_microvolt_per_K": {"300 K": -111, "600 K": -180, "900 K": -216}, "gap_of_these_bands_eV": 1.43}, "ground_state": {"method": "r²SCAN", "program": "our DFT code", "energy_above_hull_meV_per_atom": 0, "magnetic_order": "none"}, "notes_on_the_results": {"notes": ["The bands are r²SCAN's, corrected by a fit to HSE06's own levels at 34 k-points. Near the edges the fit misses a point that is left out of it by about 8 meV, on average.", "The bands have a gap of 1.43 eV, against a gap of 1.05 eV in r²SCAN with spin–orbit coupling.", "Within 0.3 eV of their bottom, the conduction bands have minima at a point near k = (0.18, 0, 0.02) (6 valleys, with one spin), at a point near k = (0.18, 0, 0) (6 valleys, with one spin, 0.02 eV higher), at a point near k = (0.45, 0.45, 0.45) (one valley, 0.10 eV higher), at a point near k = (0.47, 0.45, 0.45) (one valley, 0.12 eV higher) and further off at other points. Here k is in the reciprocal axes of the conventional cell. Valleys with a barrier of under 15 meV between them count as one. Where the coupling parts the spins, a valley that is named for a point may lie beside it.", "The undoped crystal's own electrons and holes change the coefficient by 10 μV/K or more up to 10¹⁸ per cm³ at 900 K, and the second set's often at heavier doping and lower temperature too. Those values hang on the gap, and on giving electrons and holes the same relaxation time.", "The undoped values hang on the gap, and the coefficient above all on the assumption that electrons and holes have the same relaxation time. At 900 K they hold only for a perfect crystal, since a real one's defects can outnumber so few carriers. At 300 and 600 K the gap is too wide for the sums to give them.", "The highest power factor is sought among the dopings of 10¹⁷ to 10²¹ per cm³ that give the coefficient the carriers' own sign, and leave the Fermi level within 0.5 eV of the gap. At 300, 600 and 900 K it is still rising at one of those limits.", "The remaining notes are on the crystal's structure and ground state.", "Only estimates put some other structures of this formula higher, so one may still be lower. They rest partly on a stored DFT result in VASP's r²SCAN+D3, shifted by a fit to the scale of our DFT code's r²SCAN, and partly on a structure that a learned potential relaxed, and DFT didn't.", "Without spin–orbit coupling, a narrow gap in r²SCAN of a compound of Sb, Te, Hg or Tl can be too wide as well as too narrow."], "on_the_method": {"known_error": "In our only tests with gaps over 1 eV in r²SCAN, on three oxides and TiCoSb, whose gaps reach 2.2 eV, it fell short of all 14 measured coefficients, typically by a third."}}, "run_times": {"this_property": ["Our DFT code, r²SCAN+SOC single point with band energies, 6 runs (12 atoms, 54 k-points): from 16 s (bands at 22 k-points) to 49 s (bands at 66 k-points) on 16 vCPUs (AMD EPYC), summing to 3.4 min.", "Our DFT code, r²SCAN+SOC single point with band energies, 2 runs (12 atoms, 54 k-points): 25 s (bands at 2 k-points) and 26 s (bands at 4 k-points) on 4 vCPUs (AMD EPYC).", "Gaussian-process model of a hybrid's correction to the bands, 3 runs: 2 to 3 s each on 4 vCPUs, summing to 8 s.", "Our DFT code, HSE06+SOC single point with band energies, 3 runs (12 atoms, 3×3×3 k-mesh, light settings): from 4.5 min (bands at 9 k-points) to 5.7 min (bands at 12 k-points) on 16 vCPUs (AMD EPYC), summing to 16 min.", "BoltzTraP2, band interpolation and Boltzmann transport (12 atoms, 18 bands, 252 irreducible k-points): 18 s on 4 vCPUs (AMD EPYC).", "BoltzTraP2, band interpolation and search for valleys (12 atoms, 18 bands, 252 irreducible k-points): 13 s on 4 vCPUs (AMD EPYC).", "Together these used 5.2 vCPU-hours."]}}